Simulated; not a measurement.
{"material": "amorphous Si₀.₉Hf₀.₁O₂ on 3C-SiC", "family": "amorphous insulators on silicon, germanium and other cubic channels", "design": {"channel": "3C-SiC", "host": "Si", "guest": "Hf", "share": 0.1, "nitrogen": 0}, "what": "one cell of amorphous Si₀.₉Hf₀.₁O₂", "formula": "Hf4O76Si34", "method": "Quenched from the melt with the learned potential PET-MAD, which also gave the vibrations, and relaxed with its cell in r²SCAN (our DFT code). The gap with vibrations is from one snapshot, so its difference from the gap at rest is noisy. A gap is at Γ. It passes over one filled level for every 20 anions, and up to as many empty ones that are spread over fewer than ten atoms. The optical permittivity is from r²SCAN in VASP.", "check_against_measurements": {"summary": "This method failed its check, against internal photoemission from one group on 12 channels and photoemission from seven groups on silicon. Between channels, a change in the insulator's conduction edge over the channel's valence edge was 0.68 eV off (root mean square), where 0.5 was allowed and predicting no change gives 0.70. A change of insulator was 0.69 eV off for electrons, against 0.64, and 0.87 for holes, against 0.92. Without silica, both were about twice as far off as predicting no change. Against internal photoemission, the conduction edges of insulators other than silica lay 0.5 eV too low on silicon, on average, and 0.5 eV too high on germanium. Barriers for holes were 0.7 eV too high on average, and Al₂O₃'s and HfO₂'s on silicon 0.9 to 2.3 eV too high. Nine of the alloy channels weren't compared, SiGe among them. The channel's gap, which the barrier for electrons subtracts, is unchecked, as are the density, the permittivity and the bonds.", "properties": {}}, "caveats": ["By our own rule, a cell is partly crystallised if its cations' strongest Bragg peak is over half a perfect crystal's. Glassy ones have 0.15 to 0.4 of it, and some lie between.", "The hybrid's gaps of these glasses can miss those of real films by about 2 eV either way. Silica's is 9.9 eV against a measured 8.9 (Afanas'ev and Stesmans, 2000)."], "quench_ps": 13.8, "partly_crystallised": false, "density_g_cm3": 2.942, "optical_permittivity_zz": 2.335, "gap_ev": {"r2scan": 5.562, "hse06": 6.714, "dielectric_dependent_pbe0": 9.304, "dielectric_dependent_pbe0_with_vibrations": 8.87}, "cations": {"Hf": {"anions_around": 5.5, "median_bond_angstrom": 2.01}, "Si": {"anions_around": 4.0, "median_bond_angstrom": 1.621}}, "largest_force_left_ev_angstrom": 0.026, "structure_from_learned_potential": {"lattice_angstrom": [[11.729, 0.0, 0.0], [0.0, 11.729, 0.0], [0.0, 0.0, 11.729]], "sites_fractional": [["Si", 0.6572, 0.334, 0.2465], ["Si", 0.6411, 0.8731, 0.1563], ["Si", 0.7995, 0.28, 0.6044], ["Hf", 0.0834, 0.3482, 0.5487], ["Si", 0.7091, 0.9881, 0.8182], ["O", 0.4813, 0.4137, 0.5635], ["O", 0.9856, 0.9332, 0.2436], ["O", 0.4948, 0.0933, 0.6818], ["Si", 0.9424, 0.6367, 0.9132], ["O", 0.1872, 0.9501, 0.9467], ["O", 0.6059, 0.5992, 0.5832], ["O", 0.1818, 0.4948, 0.4858], ["Si", 0.8076, 0.5482, 0.2915], ["O", 0.9571, 0.7516, 0.4208], ["O", 0.5611, 0.8802, 0.2682], ["O", 0.1285, 0.1302, 0.8206], ["O", 0.3837, 0.8295, 0.3887], ["O", 0.4889, 0.1087, 0.9331], ["O", 0.2947, 0.554, 0.8892], ["Hf", 0.1479, 0.7988, 0.702], ["O", 0.2214, 0.6661, 0.3787], ["Si", 0.0379, 0.5356, 0.7065], ["Hf", 0.0403, 0.6076, 0.4289], ["Si", 0.4737, 0.0379, 0.0526], ["O", 0.9518, 0.8718, 0.0348], ["O", 0.0341, 0.616, 0.0138], ["O", 0.6382, 0.7534, 0.0848], ["O", 0.6549, 0.5315, 0.0333], ["O", 0.0007, 0.1966, 0.2396], ["Si", 0.3017, 0.4709, 0.1722], ["O", 0.8637, 0.0594, 0.0941], ["Si", 0.2587, 0.7951, 0.4296], ["Si", 0.5677, 0.3288, 0.4956], ["O", 0.7847, 0.7422, 0.5619], ["O", 0.9443, 0.1007, 0.6644], ["O", 0.7629, 0.4252, 0.2472], ["O", 0.1596, 0.8703, 0.3726], ["Si", 0.6823, 0.6766, 0.4981], ["O", 0.8681, 0.9476, 0.5048], ["Si", 0.2543, 0.8812, 0.0466], ["O", 0.5816, 0.3544, 0.3594], ["Si", 0.9266, 0.8771, 0.899], ["O", 0.7693, 0.1522, 0.5547], ["Si", 0.5991, 0.4078, 0.0068], ["Si", 0.1335, 0.6574, 0.099], ["O", 0.5248, 0.9814, 0.4768], ["O", 0.1406, 0.9985, 0.6374], ["O", 0.3852, 0.9282, 0.0425], ["O", 0.0964, 0.4134, 0.7051], ["Si", 0.1158, 0.1935, 0.3166], ["Si", 0.3017, 0.2028, 0.1245], ["O", 0.308, 0.3415, 0.1249], ["O", 0.6668, 0.3295, 0.9179], ["O", 0.1822, 0.5386, 0.1511], ["O", 0.2399, 0.792, 0.5632], ["O", 0.774, 0.8856, 0.1913], ["Si", 0.9002, 0.8136, 0.5304], ["O", 0.7284, 0.1171, 0.8637], ["O", 0.422, 0.1327, 0.1407], ["O", 0.4789, 0.43, 0.9446], ["O", 0.7958, 0.6322, 0.1833], ["O", 0.6894, 0.3489, 0.5572], ["O", 0.9455, 0.5446, 0.8114], ["O", 0.7264, 0.2163, 0.2297], ["O", 0.3267, 0.4717, 0.3077], ["O", 0.3996, 0.5941, 0.4798], ["O", 0.8042, 0.2875, 0.7442], ["O", 0.1671, 0.2115, 0.5992], ["Si", 0.5164, 0.868, 0.3975], ["Si", 0.3596, 0.6553, 0.8114], ["Si", 0.4641, 0.0854, 0.5463], ["O", 0.0825, 0.7316, 0.2064], ["O", 0.1302, 0.6362, 0.7179], ["O", 0.2944, 0.7729, 0.793], ["O", 0.9932, 0.8103, 0.6293], ["O", 0.7323, 0.5965, 0.3966], ["O", 0.4107, 0.5942, 0.6976], ["Si", 0.7238, 0.6452, 0.0659], ["Si", 0.0525, 0.0558, 0.7335], ["Si", 0.4102, 0.5469, 0.9688], ["Si", 0.4722, 0.0455, 0.8096], ["O", 0.3279, 0.0661, 0.5264], ["O", 0.3936, 0.5501, 0.1058], ["O", 0.8166, 0.6586, 0.9643], ["O", 0.3332, 0.035, 0.8117], ["O", 0.8642, 0.2636, 0.9757], ["O", 0.5751, 0.9499, 0.8212], ["O", 0.2548, 0.1609, 0.9999], ["O", 0.228, 0.744, 0.04], ["O", 0.5105, 0.2039, 0.4968], ["O", 0.1989, 0.9214, 0.1658], ["Si", 0.8341, 0.0412, 0.5996], ["Si", 0.2891, 0.546, 0.416], ["Hf", 0.8687, 0.2139, 0.1398], ["Si", 0.4769, 0.5505, 0.5869], ["O", 0.1276, 0.0925, 0.416], ["O", 0.5938, 0.7702, 0.4515], ["O", 0.0037, 0.9563, 0.816], ["O", 0.2204, 0.1684, 0.2286], ["O", 0.918, 0.3191, 0.5495], ["O", 0.5813, 0.351, 0.132], ["O", 0.4655, 0.6602, 0.9073], ["Si", 0.1931, 0.092, 0.5386], ["Si", 0.1039, 0.8644, 0.2476], ["O", 0.7529, 0.9759, 0.6886], ["O", 0.9768, 0.7571, 0.853], ["Si", 0.2294, 0.0734, 0.8969], ["O", 0.7915, 0.902, 0.8891], ["Si", 0.7708, 0.25, 0.8738], ["Si", 0.8918, 0.936, 0.1429], ["O", 0.9398, 0.529, 0.3257], ["O", 0.9829, 0.5498, 0.5755], ["O", 0.5962, 0.982, 0.0826], ["O", 0.1229, 0.3116, 0.3831]]}, "structure_after_r2scan": {"lattice_angstrom": [[11.546, 0.046, 0.05], [0.046, 12.167, -0.327], [0.05, -0.327, 11.601]], "sites_fractional": [["Si", 0.657, 0.344, 0.2447], ["Si", 0.639, 0.8678, 0.1573], ["Si", 0.802, 0.2692, 0.597], ["Hf", 0.0835, 0.3548, 0.5433], ["Si", 0.7038, 0.988, 0.8035], ["O", 0.4876, 0.421, 0.5635], ["O", 0.9847, 0.9334, 0.2402], ["O", 0.4852, 0.0916, 0.6862], ["Si", 0.943, 0.6418, 0.9146], ["O", 0.1824, 0.9561, 0.9688], ["O", 0.6015, 0.612, 0.5906], ["O", 0.1751, 0.5026, 0.4853], ["Si", 0.8059, 0.5572, 0.3008], ["O", 0.9299, 0.7448, 0.3968], ["O", 0.5619, 0.8753, 0.2738], ["O", 0.1221, 0.1126, 0.8298], ["O", 0.3759, 0.8341, 0.3939], ["O", 0.4907, 0.0987, 0.9341], ["O", 0.296, 0.554, 0.8962], ["Hf", 0.1424, 0.7821, 0.7145], ["O", 0.2138, 0.6731, 0.3946], ["Si", 0.039, 0.5263, 0.7142], ["Hf", 0.0303, 0.6193, 0.4559], ["Si", 0.4794, 0.0394, 0.0568], ["O", 0.9544, 0.8776, 0.0196], ["O", 0.0439, 0.636, 0.0073], ["O", 0.6324, 0.7459, 0.0905], ["O", 0.6667, 0.5297, 0.0293], ["O", 0.0096, 0.1949, 0.2233], ["Si", 0.3038, 0.4764, 0.1659], ["O", 0.855, 0.0518, 0.0972], ["Si", 0.252, 0.8007, 0.4442], ["Si", 0.565, 0.3257, 0.4951], ["O", 0.7801, 0.7546, 0.5705], ["O", 0.9288, 0.0859, 0.6946], ["O", 0.7535, 0.4386, 0.261], ["O", 0.1465, 0.8698, 0.3915], ["Si", 0.6735, 0.6899, 0.5071], ["O", 0.8913, 0.94, 0.5171], ["Si", 0.2567, 0.8883, 0.0615], ["O", 0.574, 0.3431, 0.3575], ["Si", 0.932, 0.873, 0.8827], ["O", 0.7866, 0.1432, 0.5399], ["Si", 0.6061, 0.4107, 0.0058], ["Si", 0.1441, 0.6683, 0.098], ["O", 0.5222, 0.9893, 0.475], ["O", 0.1306, 0.0128, 0.6152], ["O", 0.3863, 0.9374, 0.052], ["O", 0.1039, 0.4113, 0.7081], ["Si", 0.1206, 0.1976, 0.3078], ["Si", 0.3126, 0.2127, 0.1216], ["O", 0.3105, 0.3474, 0.1196], ["O", 0.6772, 0.3225, 0.9258], ["O", 0.1891, 0.5496, 0.1386], ["O", 0.2456, 0.802, 0.581], ["O", 0.7764, 0.8773, 0.1822], ["Si", 0.8986, 0.8069, 0.5181], ["O", 0.7193, 0.1126, 0.8568], ["O", 0.435, 0.1449, 0.1395], ["O", 0.4899, 0.4341, 0.9343], ["O", 0.799, 0.6299, 0.1881], ["O", 0.6918, 0.3353, 0.5511], ["O", 0.9462, 0.5397, 0.8215], ["O", 0.7327, 0.234, 0.2149], ["O", 0.3187, 0.4829, 0.3035], ["O", 0.3989, 0.5931, 0.4808], ["O", 0.7986, 0.2742, 0.7379], ["O", 0.1625, 0.2207, 0.5917], ["Si", 0.5106, 0.8717, 0.4033], ["Si", 0.3566, 0.6515, 0.8196], ["Si", 0.4591, 0.0912, 0.5478], ["O", 0.0887, 0.7391, 0.2082], ["O", 0.1315, 0.6257, 0.7211], ["O", 0.2864, 0.7639, 0.8074], ["O", 0.0098, 0.7618, 0.5902], ["O", 0.7214, 0.6121, 0.4002], ["O", 0.4026, 0.5915, 0.7], ["Si", 0.7255, 0.6442, 0.072], ["Si", 0.0544, 0.0448, 0.7294], ["Si", 0.4183, 0.5462, 0.9675], ["Si", 0.4673, 0.0365, 0.8086], ["O", 0.3233, 0.0749, 0.5199], ["O", 0.4049, 0.547, 0.1066], ["O", 0.8185, 0.6695, 0.9712], ["O", 0.3279, 0.017, 0.8168], ["O", 0.8764, 0.2411, 0.9605], ["O", 0.5713, 0.943, 0.8127], ["O", 0.2616, 0.1632, 0.9982], ["O", 0.2391, 0.7543, 0.0456], ["O", 0.5051, 0.2078, 0.5084], ["O", 0.2062, 0.9223, 0.1883], ["Si", 0.8342, 0.037, 0.5994], ["Si", 0.2824, 0.5546, 0.4178], ["Hf", 0.8748, 0.2043, 0.1261], ["Si", 0.4763, 0.5533, 0.5877], ["O", 0.1262, 0.0996, 0.4011], ["O", 0.5832, 0.7812, 0.4672], ["O", 0.0288, 0.9251, 0.7905], ["O", 0.2339, 0.1776, 0.2264], ["O", 0.9213, 0.3117, 0.548], ["O", 0.5787, 0.3655, 0.1322], ["O", 0.4688, 0.6568, 0.9099], ["Si", 0.1866, 0.1033, 0.5278], ["Si", 0.1029, 0.8662, 0.2593], ["O", 0.7302, 0.9821, 0.6672], ["O", 0.9703, 0.7494, 0.8378], ["Si", 0.227, 0.0654, 0.9064], ["O", 0.8015, 0.91, 0.8601], ["Si", 0.772, 0.2377, 0.8675], ["Si", 0.8921, 0.9337, 0.1373], ["O", 0.9371, 0.5348, 0.3435], ["O", 0.9754, 0.5341, 0.5872], ["O", 0.5981, 0.9751, 0.0879], ["O", 0.1235, 0.3136, 0.3774]]}, "run_times": ["r²SCAN and HSE06 on the channel's crystal in our DFT code (8 atoms): 9 s on 16 vCPUs (AMD EPYC).", "melt, quench and vibrations of the glass with PET-MAD, 6 runs (114 atoms): 2,569 to 2,647 s each on 4 vCPUs (AMD EPYC).", "r²SCAN relaxation of the glass in our DFT code, 6 runs (114 atoms): 123 to 323 s each on 16 vCPUs (AMD EPYC, Intel Xeon).", "levels of the glass in our DFT code, once with HSE06 and twice with dielectric-dependent PBE0, 6 runs (114 atoms): 223 to 369 s each on 16 vCPUs (AMD EPYC, Intel Xeon).", "melt and quench of the insulator on the channel with PET-MAD, 10 runs (240 atoms): 1,076 to 1,495 s each on 16 vCPUs (AMD EPYC).", "r²SCAN relaxation of the stack in our DFT code, 10 runs (240 atoms): 80 to 265 s each on 16 vCPUs (AMD EPYC, Intel Xeon)."]}